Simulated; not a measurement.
{"formula": "BaSrCa2Rh", "space_group": "P4/mmm", "property": "magnetic ground state among collinear orders", "method": {"name": "r²SCAN", "program": "dft", "known_error": "On metals with no moment on V to Ni or in an f shell in our tests, it told rightly whether a magnet has a net moment or is an antiferromagnet in 4 of 7, gave moments to 7 of 18 that have no magnetic order, and made weak magnets' moments several times too large. Its competing phases and elements may have used any of our builds. Put on one zero, their energies agreed within 0.13 meV per atom in nine of ten, but about one magnetic run in fifty ended in another state."}, "notes": ["The moments are spins alone, and a site's is that within a sphere whose radius is about 0.4 of its atom's shortest bond.", "r²SCAN can give a metal moments that are too large, or that the real one lacks, and can choose the wrong order."], "caution": "Some of these results are doubtful; see the notes after them.", "values": {"magnetic_order": "ferromagnetic", "kind_of_order_is_decided_in_this_method": false, "net_moment_μB_per_formula_unit": 1.05, "magnetisation_T": 0.062, "site_moments_μB": {"Ba": 0.21, "Rh": 0.15}, "spin_polarisation_at_fermi_level_percent": -16, "list_of_orders": [{"order": "parallel spins", "energy_meV_per_magnetic_atom": 0}, {"order": "spins opposed in 1/4 of the Rh–Rh pairs at 5.74 Å (0.2 μB on only half of the Ba and 0.1 μB on Rh)", "energy_meV_per_magnetic_atom": 3.1}, {"order": "no moments", "energy_meV_per_magnetic_atom": 44}]}, "structure": {"cell": {"a": 5.737, "c": 5.958}, "sites": [["Ba", "1a", 0, 0, 0], ["Sr", "1c", 0.5, 0.5, 0], ["Ca", "2e", 0, 0.5, 0.5], ["Rh", "1d", 0.5, 0.5, 0.5]], "relaxed_in": "r²SCAN", "starting_structure": "a calculated one from the Alexandria database"}, "ground_state": {"method": "r²SCAN", "program": "dft", "energy_above_hull_meV_per_atom": 51}, "notes_on_the_results": {"notes": ["By their coarse meshes of k-points, the list's energies can be several meV off.", "The polarisation is averaged over about 0.1 eV, and is negative since it favours the minority spin.", "The magnetic order is undecided, since the lowest states are too close to rank with confidence. One of them has opposed spins and no net moment, and the values are for another.", "This is the lowest state found from eight collinear starts. The list's distances and energies, per Rh, are from rougher runs with fewer k-points, on the structure relaxed from parallel spins. With the two compared states relaxed and with the full k-points, the best other state lies 0.9 meV per Rh higher. Most of the moment lies outside the spheres of the atoms that count as magnetic, so these energies aren't couplings between those atoms' spins."]}}